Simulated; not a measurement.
{"formula": "Y4RhTe2S", "space_group": "P2/m", "property": "Bader charges", "method": {"name": "r²SCAN+rVV10, with Bader's analysis of the density", "program": "our DFT code", "known_error": "In our tests on over 100 crystals, our DFT code's and VASP's mean charges of an element differed by 0.01 e in the median, and by about 0.3 e at most, in perchlorates, where our DFT code's match a calculation with all the electrons."}, "notes": ["Sites are numbered by element in the order of the structure's list, and are given only where an element's atoms differ by 0.05 e or more.", "A Bader charge is not an oxidation state: in a salt it's usually smaller, and in an alloy it also counts how the atoms share the space.", "Our own script averages the atoms' charges, and gives any maximum of the density on a bond between two like atoms of a non-metal or metalloid to those atoms.", "Electrons between the atoms, as in an electride, count as an atom's unless the density has a maximum there.", "The values leave out spin–orbit coupling."], "values": {"mean_charges_e": {"Y": 1.7, "Rh": -2.36, "Te": -1.41, "S": -1.63}, "charges_of_unlike_sites_e": {"Y1": 1.74, "Y2": 1.67}, "mean_basin_volumes_Å3": {"Y": 16.2, "Rh": 33.8, "Te": 39.6, "S": 28.7}}, "structure": {"cell": {"a": 7.249, "b": 4.071, "c": 7.402, "beta": 108.87}, "sites": [["Y", "2m", 0.2581, 0, 0.7866], ["Y", "2n", 0.2246, 0.5, 0.2055], ["Rh", "1a", 0, 0, 0], ["Te", "1f", 0, 0.5, 0.5], ["Te", "1g", 0.5, 0, 0.5], ["S", "1e", 0.5, 0.5, 0]], "relaxed_in": "r²SCAN+rVV10", "starting_structure": "a calculated one from the Alexandria database"}, "ground_state": {"method": "r²SCAN+rVV10", "program": "our DFT code", "energy_above_hull_meV_per_atom": 54, "magnetic_order": "none"}, "run_times": {"this_property": ["Our DFT code, r²SCAN+rVV10 single point with Bader charges (8 atoms, 420 k-points): 15 s on 16 vCPUs (AMD EPYC)."]}}